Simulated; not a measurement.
{"formula": "SrTi2O5", "space_group": "C2", "property": "lattice thermal conductivity", "of": {"temperature_K": 300}, "method": {"name": "the phonons' Boltzmann equation with three-phonon, four-phonon and isotope scattering, and wave-like tunnelling between branches, on forces from r²SCAN", "program": "The DFT code, phono3py 4.13 and FourPhonon 1.3, with our own scripts for the force constants", "known_error": "In our test of r²SCAN near 300 K on 7 crystals with such strongly damped phonons, it was typically a factor of 1.4 from the measured value, and mostly too low."}, "notes": ["The crystal is taken as perfectly ordered, and any mixing of its elements on one kind of site, as in a solid solution, would usually lower the conductivity, and greatly if their masses differ widely.", "The conductivity is a mean over directions, for the perfect lattice as it is at 0 K, whether or not that survives to this temperature.", "The force constants were fitted to the forces in 142 randomly displaced supercells, with Born charges found by perturbation theory with r²SCAN.", "The strongest bonds set the cubic forces' share, which says little of a loosely held atom.", "The carriers' medians are weighted by the heat that each mode carries, and that of the free path needn't be the product of the other two. These medians follow whichever modes still carry the heat, so more scattering can raise them.", "Branches are counted from the lowest at each wavevector.", "The phonons' mesh has 270 wavevectors, and a listed mode's share of the heat is that of all its equivalent wavevectors together. The modes nearest Γ also stand for the longer waves that the mesh misses, so their shares, and those of the lowest frequencies, depend on the mesh. The four-phonon rates are sampled at random, so the lifetime and share of a mode that is scattered mostly that way can be far off.", "Tunnelling between branches is in the conductivity, and is left out of the shares of the heat and of the medians.", "An element's sites are numbered in the order in which the structure lists them.", "Wavevectors q are in the reciprocal axes of the conventional cell.", "The remaining notes are on the crystal's structure and ground state.", "The gap in r²SCAN is typically 20 to 30% too narrow, by our tests."], "caution": "Some of these results are doubtful; see the notes after them.", "structure": {"cell": {"a": 16.694, "b": 3.867, "c": 9.293, "beta": 102.14}, "sites": [["Sr", "2a", 0, 0, 0], ["Sr", "4c", 0.1409, 0.0014, 0.5013], ["Ti", "4c", 0.0384, 0.5237, 0.7088], ["Ti", "4c", 0.162, 0.4955, 0.1957], ["Ti", "4c", 0.2068, 0.4926, 0.8715], ["O", "2b", 0, 0.4898, 0.5], ["O", "4c", 0.0356, 0.9899, 0.7093], ["O", "4c", 0.0512, 0.4913, 0.1911], ["O", "4c", 0.1095, 0.4956, 0.9291], ["O", "4c", 0.154, 0.4966, 0.6804], ["O", "4c", 0.1725, 0.9949, 0.1638], ["O", "4c", 0.202, 0.498, 0.3851], ["O", "4c", 0.2356, 0.9942, 0.8964]], "relaxed_in": "r²SCAN", "starting_structure": "a guess, made by putting other elements into another crystal's structure, and relaxing or resizing it with learned potentials"}, "values": {"conductivity_W_per_m_K": 1.9, "conductivity_by_axis_W_per_m_K": {"a": 1.5, "b": 2.5, "c": 1.7}, "principal_conductivities_W_per_m_K": [1.5, 1.7, 2.5], "isotopically_pure_conductivity_W_per_m_K": 1.9, "conductivity_in_100_nm_grains_W_per_m_K": 1.8, "conductivity_by_axis_within_one_100_nm_grain_W_per_m_K": {"a": 1.4, "b": 2.5, "c": 1.5}, "frequency_below_which_heat_is_carried_in_100_nm_grains_cm-1": {"50%": 122, "90%": 454}, "percent_of_heat_by_the_lowest_three_branches_in_100_nm_grains": 32, "lattice_thermal_diffusivity_mm2_per_s": 0.74, "isochoric_heat_capacity_MJ_per_m3_K": 2.59, "heat_carriers": {"median_free_path_nm": 1.8, "median_speed_km_per_s": 2.6, "median_lifetime_ps": 0.98, "percent_of_heat_capacity_that_carries_half_the_heat": 2.0}, "frequency_below_which_heat_is_carried_cm-1": {"50%": 92, "90%": 420}, "percent_of_heat_by_frequency_cm-1": {"0 to 100": 52, "100 to 200": 16, "200 to 300": 10, "300 to 400": 12, "400 to 500": 4, "500 to 600": 3, "over 600": 4}, "percent_of_heat_by_branch": {"1": 10, "2": 22, "3": 8, "4": 3, "5": 6, "6": 1, "7 to 72": 50}, "modes_that_carry_the_most_heat": [{"branch": 2, "at": "q = (0, 0, 1/5)", "equivalent_wavevectors": 2, "frequency_cm-1": 34, "speed_km_per_s": 4.5, "lifetime_ps": 22, "percent_of_heat": 7.1}, {"branch": 2, "at": "q = (1/3, 0, 0)", "equivalent_wavevectors": 2, "frequency_cm-1": 28, "speed_km_per_s": 3.7, "lifetime_ps": 29, "percent_of_heat": 5.8}, {"branch": 5, "at": "q = (0, 1/9, 0)", "equivalent_wavevectors": 2, "frequency_cm-1": 72, "speed_km_per_s": 6.3, "lifetime_ps": 4.0, "percent_of_heat": 3.8}, {"branch": 3, "at": "q = (0, 0, 1/5)", "equivalent_wavevectors": 2, "frequency_cm-1": 43, "speed_km_per_s": 5.6, "lifetime_ps": 7.0, "percent_of_heat": 3.6}, {"branch": 2, "at": "q = (1/3, 0, −1/5)", "equivalent_wavevectors": 2, "frequency_cm-1": 41, "speed_km_per_s": 4.5, "lifetime_ps": 11, "percent_of_heat": 3.5}, {"branch": 1, "at": "q = (1/3, 0, 0)", "equivalent_wavevectors": 2, "frequency_cm-1": 21, "speed_km_per_s": 3.7, "lifetime_ps": 9.1, "percent_of_heat": 1.8}, {"branch": 1, "at": "q = (0, 0, 1/5)", "equivalent_wavevectors": 2, "frequency_cm-1": 25, "speed_km_per_s": 3.4, "lifetime_ps": 9.0, "percent_of_heat": 1.7}, {"branch": 2, "at": "q = (1/3, 0, 1/5)", "equivalent_wavevectors": 2, "frequency_cm-1": 44, "speed_km_per_s": 3.8, "lifetime_ps": 8.6, "percent_of_heat": 1.7}], "heat_capacity_weighted_anharmonic_linewidth_percent_of_frequency": 5.8, "cubic_forces_at_classical_thermal_displacements_percent_of_harmonic": 14, "four_phonon_percent_of_heat_carrying_phonons_scattering": 18, "tunnelling_percent_of_conductivity": 46}, "ground_state": {"method": "r²SCAN", "program": "dft", "energy_above_hull_meV_per_atom": 11, "magnetic_order": "none"}, "notes_on_the_results": {"notes": ["The direction of the lowest principal value lies 11° from the normal to b and c.", "The conductivity would be 15% higher without four-phonon scattering, and unchanged in the relaxation-time approximation.", "Our own correction for the longest sound waves, which phono3py's mesh samples poorly, gives 7% of the conductivity.", "The grains' walls are taken to scatter every phonon. The conductivity in grains includes 0.88 W/(m K) of tunnelling, which was calculated again with the walls' scattering added to the modes' widths. The values by axis within one grain include tunnelling.", "Tunnelling isn't calculated again for the mean values without four-phonon scattering and with one isotope of each element, but is held at 0.88 W/(m K).", "By the fitted force constants, the lowest optical mode at Γ is 50 cm⁻¹, moving the atoms mostly along a, with 54% of its kinetic energy on Sr (48% on Sr2), 28% on O (17% on O1) and 18% on Ti (11% on Ti1); and the lowest mode of the waves that double the cell, at q = (1/2, 1/2, 1/2), is 40 cm⁻¹, with 79% of its kinetic energy on O (40% on O2 and 23% on O1) and 20% on Sr (19% on Sr1). A mode can be low because its atoms are heavy, so these shares needn't show which atom is held most loosely.", "At 300 K its phonons are strongly damped. Heat then also shifts their frequencies, which is left out, and can change the value by a third or more.", "A separate calculation of its harmonic spectrum, by frozen waves, found no imaginary mode at its own wavevectors."]}, "run_times": {"this_property": ["Drawing of randomly displaced supercells: 4 s on 4 vCPUs (AMD EPYC).", "r²SCAN single point, 144 runs: from 10 s (120 atoms, 2 k-points) to 38 s (120 atoms, 2×2×2 k-mesh) on 16 vCPUs (AMD EPYC), summing to 36 min.", "r²SCAN single point, 2 runs (72 atoms, 4 k-points): 29 to 31 s each on 4 vCPUs (AMD EPYC).", "r²SCAN DFPT permittivity and Born charges with their ground state (24 atoms, 36 k-points, further k-points of its own for the field's response): 42 s on 16 vCPUs (AMD EPYC).", "phono3py and FourPhonon, phonon Boltzmann transport with three-phonon scattering and randomly sampled four-phonon processes, after a fit of force constants to given forces (24 atoms, 270 three-phonon q-points): 28 min on 16 vCPUs (AMD EPYC).", "Together these used 17 vCPU-hours."]}}